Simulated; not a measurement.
{"formula": "Hf6CoAl2", "space_group": "P-62m", "property": "relaxed structure and formation energy", "method": {"name": "r²SCAN", "program": "dft", "known_error": "On alloys and other crystals with few anions or none in our tests, it missed measured formation enthalpies by 0.05 eV per atom and volumes by 1.5% on average. Its competing phases and elements may have used any of our builds. Put on one zero, their energies agreed within 0.13 meV per atom in nine of ten, but about one magnetic run in fifty ended in another state."}, "notes": ["A learned potential took the relaxation's first steps, and DFT finished it. No distortion of lower symmetry was looked for, except any that an order of spins or orbitals brings, so the crystal may be unstable against one.", "The values with spin–orbit coupling rest on a further run, with no atom moved. All the others leave it out.", "The hull is built from a list of measured and predicted phases of these elements, in the same method. Most of those were relaxed by a learned potential and then loosely by DFT, which in a few left the potential's cell as it was.", "In our tests the cohesive energies of 22 transition metals missed by 0.4 eV per atom on average, and a compound carries its elements' errors in proportion.", "The states at the Fermi level are averaged over about 0.1 eV.", "A label such as Hf1 counts that element's sites, in the structure's order.", "The formation energy is relative to hcp Hf, ferromagnetic fcc Co (lower in r²SCAN than its usual form) and fcc Al.", "Our list of phases has no other structure of this formula, so none was compared.", "The relaxed crystal is itself among the listed phases, one from the Materials Project.", "r²SCAN puts the magnetic metals Cr, Fe and Co too low in energy beside many of their compounds, so one that has been made can seem unstable, most of all where that element is among its competing phases. In our tests, the formation energies of CoSb, Co₂P, Zr₂Co, HfCo₂, FeGe, FeSi and Cr₃Si lay about 0.1 to 0.2 eV per atom above measured ones, but those of Pt's alloys with Cr or Fe (CrPt₃, FePt, FePt₃ and Fe₃Pt) lay about as far below."], "values": {"formation_energy_eV_per_atom": -0.331, "energy_above_hull_meV_per_atom": 0, "cohesive_energy_eV_per_atom": 5.9, "band_gap_eV": 0.0, "states_at_fermi_level_per_eV_per_atom": 1.02, "unenhanced_sommerfeld_coefficient_mJ_per_K2_per_mol_of_atoms": 2.41, "density_g_per_cm3": 11.27, "volume_Å3_per_atom": 19.38, "magnetic_order": "none", "formation_energy_with_spin_orbit_eV_per_atom": -0.339, "band_gap_with_spin_orbit_eV": 0.0, "states_at_fermi_level_with_spin_orbit_per_eV_per_atom": 0.97, "dimensions_of_bonding": 3, "is_polar": false, "nearest_neighbours_Å": {"Hf–Co": 2.55, "Hf–Al": 2.91}, "neighbours": {"Hf1": "4 Al at 2.91 Å, 1 Co at 3.12 Å and 8 Hf (4 at 3.19, 2 at 3.21 and 2 at 3.29 Å)", "Hf2": "2 Co at 2.55 Å (80° apart), 2 Al at 2.99 Å and 10 Hf at 3.19 to 3.38 Å", "Co": "9 Hf (6 at 2.55 and 3 at 3.12 Å)", "Al": "9 Hf (6 at 2.91 and 3 at 2.99 Å) and 2 Al at 3.29 Å"}, "shortest_distances_of_other_pairs_Å": {"Co–Co": 3.29}, "lowest_mixture_of_other_formulas": [{"formula": "Hf4Al3", "space_group": "P6/mmm", "share_of_atoms": 0.518, "formation_energy_eV_per_atom": -0.446, "structure_is_from": "the Materials Project"}, {"formula": "Hf", "share_of_atoms": 0.259}, {"formula": "HfCo", "space_group": "Pm-3m", "share_of_atoms": 0.222, "formation_energy_eV_per_atom": -0.412, "structure_is_from": "the Materials Project"}], "energy_above_that_mixture_meV_per_atom": -9}, "structure": {"cell": {"a": 7.827, "c": 3.287}, "sites": [["Hf", "3f", 0.3983, 0, 0], ["Hf", "3g", 0.7505, 0, 0.5], ["Co", "1a", 0, 0, 0], ["Al", "2d", "1/3", "2/3", 0.5]], "relaxed_in": "r²SCAN", "before_relaxation": {"source": "a calculated one from the Materials Project", "space_group": "P-62m", "cell": {"a": 7.81, "c": 3.284}, "sites": [["Hf", "3f", 0.3975, 0, 0], ["Hf", "3g", 0.7503, 0, 0.5], ["Co", "1a", 0, 0, 0], ["Al", "2d", "1/3", "2/3", 0.5]]}}, "notes_on_the_results": {"notes": ["No lower state came from starting with parallel or opposed spins."]}, "run_times": {"relaxation_and_ground_state": ["The learned potential PET-OMat, first guess at the structure, which DFT may not use (9 atoms): 10 s on 4 vCPUs (AMD EPYC).", "r²SCAN single point, 9 runs (9 atoms): from 8 s (275 k-points, light settings) to 79 s (63 k-points, spin-polarised) on 4 vCPUs, summing to 5.3 min.", "r²SCAN single point, 3 runs (18 atoms, spin-polarised, light settings): from 39 s (216 k-points) to 50 s (198 k-points) on 16 vCPUs, summing to 2.2 min.", "r²SCAN relaxation (9 atoms, 300 k-points, 6 steps): 27 s on 4 vCPUs (Intel Xeon 6975P-C).", "r²SCAN relaxation (9 atoms, 735 k-points, 4 steps): 4 s on one H100 GPU.", "r²SCAN single point with band energies (9 atoms, 300 k-points, bands at 144 k-points): 74 s on 4 vCPUs (Intel Xeon Platinum 8259CL).", "r²SCAN single point with density of states (9 atoms, 144 k-points, 1,152-point k-mesh for the density of states): 16 s on 4 vCPUs (AMD EPYC 9R45).", "r²SCAN+SOC single point with density of states (9 atoms, 144 k-points, 1,152-point k-mesh for the density of states): 29 s on 16 vCPUs (AMD EPYC).", "Together these used 73 vCPU-minutes and 4 s of an H100."]}}